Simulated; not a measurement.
{"formula": "Ti5Ir4Ga", "space_group": "P4/mmm", "property": "Bader charges", "method": {"name": "r²SCAN, with Bader's analysis of the density", "program": "our DFT code", "known_error": "In our tests on over 100 crystals, our DFT code's and VASP's mean charges of an element differed by 0.01 e in the median, and by about 0.3 e at most, in perchlorates, where our DFT code's match a calculation with all the electrons."}, "notes": ["Sites are numbered by element in the order of the structure's list, and are given only where an element's atoms differ by 0.05 e or more.", "A Bader charge is not an oxidation state: in a salt it's usually smaller, and in an alloy it also counts how the atoms share the space.", "Our own script averages the atoms' charges, and gives any maximum of the density on a bond between two like atoms of a non-metal or metalloid to those atoms.", "Electrons between the atoms, as in an electride, count as an atom's unless the density has a maximum there.", "The values leave out spin–orbit coupling."], "caution": "The crystal's structure or ground state is in some doubt; see the notes after the results.", "structure": {"cell": {"a": 3.238, "c": 14.353}, "sites": [["Ti", "1a", 0, 0, 0], ["Ti", "2g", 0, 0, 0.1984], ["Ti", "2g", 0, 0, 0.397], ["Ir", "2h", 0.5, 0.5, 0.1005], ["Ir", "2h", 0.5, 0.5, 0.3013], ["Ga", "1d", 0.5, 0.5, 0.5]], "relaxed_in": "r²SCAN", "starting_structure": "a calculated one from the Alexandria database"}, "values": {"mean_charges_e": {"Ti": 1.43, "Ir": -1.6, "Ga": -0.76}, "charges_of_unlike_sites_e": {"Ti1": 1.51, "Ti2": 1.51, "Ti3": 1.3, "Ir1": -1.53, "Ir2": -1.66}, "mean_basin_volumes_Å3": {"Ti": 9.5, "Ir": 21.4, "Ga": 17.6}}, "ground_state": {"method": "r²SCAN", "program": "our DFT code", "energy_above_hull_meV_per_atom": 99, "magnetic_order": "ferromagnetic", "kind_of_order_is_decided_in_this_method": false}, "notes_on_the_results": {"notes": ["The remaining notes are on the crystal's structure and ground state.", "The magnetic order is undecided, since the lowest states are too close to rank with confidence. DFT often gives a metal weak moments that the real one lacks, so this one's may not be real."]}, "run_times": {"this_property": ["Our DFT code, r²SCAN single point with Bader charges (10 atoms, 576 k-points, spin-polarised): 4.4 min on 4 vCPUs (Intel Xeon)."]}}